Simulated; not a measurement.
{"formula": "NbRhPtCu", "space_group": "I-4m2", "property": "Bader charges", "method": {"name": "r²SCAN, with Bader's analysis of the density", "program": "our DFT code", "known_error": "In our tests on over 100 crystals, our DFT code's and VASP's mean charges of an element differed by 0.01 e in the median, and by about 0.3 e at most, in perchlorates, where our DFT code's match a calculation with all the electrons."}, "notes": ["A Bader charge is not an oxidation state: in a salt it's usually smaller, and in an alloy it also counts how the atoms share the space.", "Our own script averages the atoms' charges, and gives any maximum of the density on a bond between two like atoms of a non-metal or metalloid to those atoms.", "Electrons between the atoms, as in an electride, count as an atom's unless the density has a maximum there.", "The values leave out spin–orbit coupling."], "values": {"mean_charges_e": {"Nb": 1.54, "Rh": -0.55, "Pt": -1.01, "Cu": 0.02}, "mean_basin_volumes_Å3": {"Nb": 12.1, "Rh": 15.9, "Pt": 18.4, "Cu": 11.4}}, "structure": {"cell": {"a": 3.934, "c": 7.481}, "sites": [["Nb", "2a", 0, 0, 0], ["Rh", "2c", 0, 0.5, 0.25], ["Pt", "2d", 0, 0.5, 0.75], ["Cu", "2b", 0, 0, 0.5]], "relaxed_in": "r²SCAN", "starting_structure": "a calculated one from the Alexandria database"}, "ground_state": {"method": "r²SCAN", "program": "our DFT code", "energy_above_hull_meV_per_atom": 0, "magnetic_order": "none"}, "run_times": {"this_property": ["Our DFT code, r²SCAN single point with Bader charges (4 atoms, 3,456 k-points): 30 s on 4 vCPUs (AMD EPYC)."]}}